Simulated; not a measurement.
{"formula": "Zr3NbTe8", "space_group": "R-3m", "property": "electric field gradients and quadrupole couplings", "method": {"name": "r²SCAN+rVV10", "program": "dft", "known_error": "In our tests on 74 crystals, 83 quadrupole couplings of various elements lay typically 10% from the measured ones, and within 25% four times in five, though small ones can be far off."}, "notes": ["The gradients are for atoms at rest. Vzz is the tensor's principal value of largest size. A coupling is the size of eQVzz/h, for the isotope's tabulated quadrupole moment Q (Stone, IAEA, INDC(NDS)-0833, 2021). A site's number counts its element's sites in the structure's order.", "Spin–orbit coupling is left out, which can move the gradients at and beside Te. In our tests it moved some heavy elements' by next to nothing, and Bi's in Bi₂Se₃ by over half."], "caution": "Some of these results are doubtful; see the notes after them.", "values": {"sites": {"Zr": {"Vzz_1e21_V_per_m2": -5.43, "asymmetry": 0.34, "isotope": "91Zr", "quadrupole_coupling_size_MHz": 23.1, "highest_NQR_line_MHz": 6.78}, "Nb": {"Vzz_1e21_V_per_m2": -6.04, "asymmetry": 0.0, "Vzz_axis": "along c", "isotope": "93Nb", "quadrupole_coupling_size_MHz": 46.8, "highest_NQR_line_MHz": 7.79}, "Te1": {"Vzz_1e21_V_per_m2": -4.34, "asymmetry": 0.0}, "Te2": {"Vzz_1e21_V_per_m2": 8.21, "asymmetry": 0.95}}}, "structure": {"cell": {"a": 7.784, "c": 21.048}, "sites": [["Zr", "9d", 0.5, 0, 0.5], ["Nb", "3b", 0, 0, 0.5], ["Te", "6c", 0, 0, 0.2533], ["Te", "18h", 0.1631, 0.8369, 0.5851]], "relaxed_in": "r²SCAN+rVV10", "starting_structure": "a calculated one from the Alexandria database"}, "ground_state": {"method": "r²SCAN+rVV10", "program": "dft", "energy_above_hull_meV_per_atom": 44, "magnetic_order": "none"}, "notes_on_the_results": {"notes": ["By Löwdin's projections, Nb's d orbitals hold 4.17 electrons, and dxy + dx²−y² − (dxz + dyz)/2 − dz² is −0.09, with z along the axis of Vzz. These counts move charge from anions to cations, so they compare only between sites with like neighbours, and to about 0.03 electron. A positive imbalance makes Vzz more positive, but uneven p orbitals, which aren't counted, often outweigh it.", "At Zr, Te1 and Te2, a coarser mesh of k-points may change the gradient by up to a quarter, or by 0.04 × 10²¹ V/m² where it is small.", "Where the asymmetry is near 1, Vzz's sign and axis say little.", "The remaining notes are on the crystal's structure and ground state.", "The crystal's relaxation began in space group C2/m with 12 atoms in the primitive cell, and ended within 0.03 Å of the higher symmetry of space group R-3m."]}, "run_times": {"this_property": ["r²SCAN+rVV10 single point with electric field gradients, 2 runs (12 atoms): 18 s (288 k-points) and 31 s (8×8×8 k-mesh) on 16 vCPUs (AMD EPYC).", "r²SCAN+rVV10 single point (12 atoms, 280 k-points): 73 s on 16 vCPUs (AMD EPYC).", "Together these used 33 vCPU-minutes."]}}